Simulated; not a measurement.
{"material": "amorphous BDyO₃ on GaN", "family": "amorphous insulators on GaN and silicon carbide", "design": {"channel": "GaN", "host": "Dy", "guest": "B", "share": 0.5, "nitrogen": 0}, "what": "one cell of amorphous BDyO₃", "formula": "Dy22B22O66", "method": "Quenched from the melt with the learned potential PET-MAD, which also gave the vibrations, and relaxed with its cell in r²SCAN (our DFT code). The gap with vibrations is from one snapshot, so its difference from the gap at rest is noisy. A gap is at Γ. It passes over one filled level for every 20 anions, and up to as many empty ones that are spread over fewer than ten atoms. The optical permittivity is from r²SCAN in VASP.", "check_against_measurements": {"summary": "Barriers for holes were compared with 18 photoemission values from three groups, mostly of simple oxides on GaN. A change of insulator within one group's values was 0.63 eV off, against 1.03 eV for predicting no change, but among the metal oxides alone it was hardly better than predicting no change. Barriers for electrons failed the same check (1.6 eV off, no better than no change), and oxynitrides, the interface's own dipole and the other properties are unchecked.", "properties": {"barrier for holes": {"bar": "missed, with an error in a change of 0.63 eV, where 0.5 was allowed and predicting no change gives 1.03", "least_change_taken_as_resolved": "0.65 eV"}}, "failed": {"barrier for electrons": "an error in a change of 1.63 eV, against a bar of 0.50 and 1.60 for predicting no change"}}, "known_limit": "Against 12 measured cases on GaN and SiC, ten of this method's conduction edges were within about 0.8 eV, as often high as low. MgO's was about 3 eV too low, and that of an oxide of Al and Ti 1.5 eV too high. So a change in the barrier for electrons between insulators was no better than predicting none. Where our DFT code holds a lanthanide's 4f shell in the core, it uses pslibrary's PAW files with an added f projector. That projector was set by agreement with VASP, so a repeat in VASP isn't wholly independent.", "caveats": ["The learned potential treated Dy as Y. DFT has Dy with its 4f shell in the core, so the edges leave out any 4f levels.", "By our own rule, a cell is partly crystallised if its cations' strongest Bragg peak is over half a perfect crystal's. Glassy ones have 0.15 to 0.4 of it, and some lie between.", "The hybrid's gaps of these glasses can miss those of real films by about 2 eV either way. Silica's is 9.9 eV against a measured 8.9 (Afanas'ev and Stesmans, 2000), and MgO's barriers on GaN are 2.3 eV for holes and 0.1 for electrons, against a measured 1.2 and 2.8 (Supardan and colleagues, 2019)."], "quench_ps": 14.1, "partly_crystallised": false, "density_g_cm3": 5.838, "optical_permittivity_zz": 3.081, "gap_ev": {"r2scan": 4.827, "hse06": 5.88, "dielectric_dependent_pbe0": 7.316, "dielectric_dependent_pbe0_with_vibrations": 7.292}, "cations": {"B": {"anions_around": 3.091, "median_bond_angstrom": 1.375}, "Dy": {"anions_around": 7.227, "median_bond_angstrom": 2.32}}, "largest_force_left_ev_angstrom": 0.044, "structure_from_learned_potential": {"lattice_angstrom": [[11.204, 0.0, 0.0], [0.0, 11.204, 0.0], [0.0, 0.0, 11.204]], "sites_fractional": [["O", 0.2151, 0.4956, 0.5842], ["Dy", 0.8103, 0.9905, 0.7935], ["O", 0.0457, 0.82, 0.1982], ["O", 0.9759, 0.0209, 0.1726], ["O", 0.2619, 0.2981, 0.1625], ["Dy", 0.9637, 0.1991, 0.2862], ["Dy", 0.5679, 0.415, 0.4663], ["Dy", 0.2743, 0.4478, 0.3006], ["B", 0.2258, 0.9224, 0.3211], ["O", 0.0032, 0.3433, 0.5745], ["B", 0.0423, 0.4212, 0.4839], ["O", 0.6549, 0.3034, 0.3375], ["O", 0.4763, 0.4333, 0.2574], ["O", 0.1229, 0.189, 0.6448], ["O", 0.3509, 0.3418, 0.6192], ["O", 0.2919, 0.8554, 0.5408], ["B", 0.0579, 0.9373, 0.1445], ["O", 0.5024, 0.1305, 0.2072], ["Dy", 0.9482, 0.7191, 0.5981], ["O", 0.0486, 0.277, 0.8722], ["B", 0.1957, 0.8151, 0.6035], ["B", 0.3937, 0.8047, 0.8687], ["B", 0.674, 0.1862, 0.6394], ["O", 0.1307, 0.897, 0.6666], ["O", 0.6309, 0.3002, 0.6188], ["O", 0.4797, 0.725, 0.6124], ["O", 0.4961, 0.9301, 0.436], ["B", 0.3888, 0.2359, 0.5564], ["O", 0.3938, 0.5412, 0.695], ["O", 0.6337, 0.5173, 0.8421], ["Dy", 0.605, 0.1144, 0.381], ["B", 0.3575, 0.2457, 0.9302], ["O", 0.7063, 0.1682, 0.043], ["O", 0.8609, 0.3635, 0.3537], ["O", 0.1501, 0.6998, 0.5953], ["Dy", 0.7517, 0.3985, 0.7431], ["O", 0.5621, 0.7533, 0.3399], ["B", 0.9703, 0.548, 0.842], ["O", 1.0, 0.3317, 0.149], ["O", 0.116, 0.8937, 0.3817], ["B", 0.4371, 0.6576, 0.7006], ["O", 0.6969, 0.5581, 0.3987], ["O", 0.1586, 0.9525, 0.0776], ["O", 0.678, 0.9292, 0.3276], ["Dy", 0.9709, 0.4968, 0.2478], ["B", 0.1607, 0.5931, 0.5139], ["B", 0.7573, 0.3549, 0.2905], ["B", 0.7535, 0.8118, 0.011], ["O", 0.7465, 0.3938, 0.1753], ["O", 0.2588, 0.57, 0.9509], ["O", 0.3617, 0.8138, 0.983], ["Dy", 0.1922, 0.0412, 0.5313], ["O", 0.9463, 0.7686, 0.3854], ["B", 0.3434, 0.4754, 0.5856], ["Dy", 0.7581, 0.7283, 0.3024], ["O", 0.7617, 0.7093, 0.5325], ["O", 0.2919, 0.8371, 0.2694], ["O", 0.6746, 0.5336, 0.6068], ["Dy", 0.3858, 0.721, 0.4149], ["O", 0.0988, 0.3791, 0.3862], ["O", 0.9449, 0.5236, 0.9554], ["O", 0.3837, 0.6125, 0.2093], ["O", 0.7896, 0.1309, 0.2911], ["Dy", 0.6925, 0.7129, 0.7485], ["B", 0.0421, 0.2227, 0.5611], ["O", 0.8637, 0.8214, 0.7248], ["O", 0.3597, 0.1245, 0.6012], ["O", 0.0286, 0.5438, 0.502], ["O", 0.6348, 0.899, 0.7523], ["O", 0.5339, 0.5221, 0.076], ["Dy", 0.7701, 0.009, 0.1472], ["O", 0.8796, 0.1573, 0.9331], ["B", 0.4697, 0.5291, 0.181], ["Dy", 0.4484, 0.4882, 0.8971], ["O", 0.6264, 0.0904, 0.5808], ["O", 0.7666, 0.1788, 0.7185], ["Dy", 0.2381, 0.7182, 0.1084], ["O", 0.7355, 0.7143, 0.9416], ["O", 0.3985, 0.5116, 0.4788], ["O", 0.2508, 0.041, 0.3311], ["Dy", 0.576, 0.2948, 0.1329], ["Dy", 0.3194, 0.1148, 0.1545], ["O", 0.4473, 0.6964, 0.8221], ["O", 0.1489, 0.5378, 0.168], ["B", 0.9934, 0.1686, 0.882], ["O", 0.2096, 0.6192, 0.4038], ["Dy", 0.1678, 0.3575, 0.7301], ["O", 0.7643, 0.341, 0.9341], ["O", 0.4679, 0.2884, 0.9645], ["O", 0.1405, 0.7408, 0.9092], ["O", 0.8056, 0.9156, 0.9699], ["O", 0.0338, 0.0608, 0.8424], ["B", 0.7841, 0.2279, 0.9711], ["B", 0.1682, 0.6253, 0.8895], ["Dy", 0.1864, 0.9427, 0.8769], ["B", 0.5772, 0.8712, 0.3663], ["O", 0.8931, 0.5608, 0.7471], ["B", 0.7123, 0.5998, 0.5116], ["O", 0.0212, 0.147, 0.471], ["Dy", 0.7522, 0.531, 0.0239], ["O", 0.4464, 0.2496, 0.4516], ["O", 0.3119, 0.1347, 0.9523], ["O", 0.3621, 0.8914, 0.7879], ["Dy", 0.4889, 0.9477, 0.6373], ["B", 0.032, 0.823, 0.3238], ["O", 0.0979, 0.5481, 0.8145], ["O", 0.8425, 0.6143, 0.1786], ["Dy", 0.1346, 0.3883, 0.0313], ["O", 0.7177, 0.8171, 0.1278], ["O", 0.2891, 0.3385, 0.8796]]}, "structure_after_r2scan": {"lattice_angstrom": [[11.269, -0.149, -0.184], [-0.149, 10.929, 0.042], [-0.184, 0.042, 11.25]], "sites_fractional": [["O", 0.2151, 0.4894, 0.5778], ["Dy", 0.8127, 0.9924, 0.796], ["O", 0.047, 0.819, 0.1975], ["O", 0.9789, 0.0235, 0.174], ["O", 0.2533, 0.296, 0.1601], ["Dy", 0.9672, 0.2043, 0.2897], ["Dy", 0.5655, 0.4157, 0.4632], ["Dy", 0.276, 0.4448, 0.3004], ["B", 0.2267, 0.9246, 0.3228], ["O", 0.0024, 0.3346, 0.5738], ["B", 0.041, 0.4111, 0.4817], ["O", 0.6588, 0.3033, 0.342], ["O", 0.4756, 0.4312, 0.2597], ["O", 0.1271, 0.1837, 0.6487], ["O", 0.3544, 0.3406, 0.6209], ["O", 0.2955, 0.8552, 0.5439], ["B", 0.0581, 0.9394, 0.144], ["O", 0.4975, 0.1281, 0.2102], ["Dy", 0.9523, 0.724, 0.6007], ["O", 0.042, 0.284, 0.8705], ["B", 0.1978, 0.8121, 0.601], ["B", 0.3925, 0.813, 0.8708], ["B", 0.6781, 0.1857, 0.636], ["O", 0.1291, 0.8932, 0.6589], ["O", 0.6309, 0.2994, 0.6143], ["O", 0.4834, 0.728, 0.619], ["O", 0.502, 0.9202, 0.4367], ["B", 0.3905, 0.2355, 0.5575], ["O", 0.3873, 0.5437, 0.6975], ["O", 0.6268, 0.5155, 0.8386], ["Dy", 0.6089, 0.1098, 0.3783], ["B", 0.3502, 0.2438, 0.9313], ["O", 0.7012, 0.1647, 0.0419], ["O", 0.8659, 0.3694, 0.3531], ["O", 0.1514, 0.6944, 0.5904], ["Dy", 0.7465, 0.4012, 0.7435], ["O", 0.5631, 0.7415, 0.3416], ["B", 0.9695, 0.5511, 0.8352], ["O", 0.9947, 0.3444, 0.1532], ["O", 0.121, 0.8887, 0.3827], ["B", 0.435, 0.6616, 0.7062], ["O", 0.7044, 0.554, 0.3984], ["O", 0.157, 0.9565, 0.0778], ["O", 0.6784, 0.9247, 0.3249], ["Dy", 0.9834, 0.5128, 0.2603], ["B", 0.1591, 0.5886, 0.5084], ["B", 0.7596, 0.3568, 0.2925], ["B", 0.7544, 0.8089, 0.0092], ["O", 0.7425, 0.3933, 0.1768], ["O", 0.2562, 0.573, 0.952], ["O", 0.3633, 0.8237, 0.9845], ["Dy", 0.1952, 0.0414, 0.5305], ["O", 0.9502, 0.759, 0.3808], ["B", 0.3436, 0.4739, 0.5858], ["Dy", 0.7592, 0.7248, 0.2992], ["O", 0.7673, 0.7147, 0.5286], ["O", 0.2941, 0.8427, 0.2708], ["O", 0.6713, 0.539, 0.6044], ["Dy", 0.3867, 0.7221, 0.4174], ["O", 0.1001, 0.3668, 0.3883], ["O", 0.9443, 0.5262, 0.9473], ["O", 0.3836, 0.6128, 0.2094], ["O", 0.7913, 0.1328, 0.2902], ["Dy", 0.6949, 0.713, 0.7436], ["B", 0.0417, 0.2125, 0.5651], ["O", 0.8665, 0.8236, 0.7256], ["O", 0.3654, 0.1206, 0.6045], ["O", 0.0281, 0.5373, 0.4932], ["O", 0.6372, 0.8997, 0.755], ["O", 0.5312, 0.5239, 0.0791], ["Dy", 0.7724, 0.0085, 0.1459], ["O", 0.8779, 0.1585, 0.9415], ["B", 0.4688, 0.5299, 0.1825], ["Dy", 0.4458, 0.4904, 0.9007], ["O", 0.6332, 0.0856, 0.5769], ["O", 0.7696, 0.1837, 0.7191], ["Dy", 0.2412, 0.7239, 0.1078], ["O", 0.7369, 0.7108, 0.9375], ["O", 0.3989, 0.5147, 0.4808], ["O", 0.2484, 0.0472, 0.3325], ["Dy", 0.5744, 0.2931, 0.1347], ["Dy", 0.3148, 0.1115, 0.1538], ["O", 0.4414, 0.7014, 0.8265], ["O", 0.1524, 0.5428, 0.1679], ["B", 0.9876, 0.172, 0.8847], ["O", 0.2066, 0.6174, 0.399], ["Dy", 0.1662, 0.3605, 0.7304], ["O", 0.7601, 0.3412, 0.9337], ["O", 0.4609, 0.2848, 0.9703], ["O", 0.1407, 0.7476, 0.9097], ["O", 0.81, 0.9154, 0.9724], ["O", 0.0258, 0.0626, 0.8454], ["B", 0.7804, 0.2266, 0.9731], ["B", 0.1677, 0.6304, 0.8887], ["Dy", 0.1882, 0.9527, 0.877], ["B", 0.5805, 0.8623, 0.3665], ["O", 0.8917, 0.5628, 0.7387], ["B", 0.7163, 0.6019, 0.5096], ["O", 0.0185, 0.1344, 0.4757], ["Dy", 0.7597, 0.5284, 0.0245], ["O", 0.4405, 0.2495, 0.4506], ["O", 0.3015, 0.1292, 0.9495], ["O", 0.3611, 0.8999, 0.788], ["Dy", 0.4896, 0.947, 0.638], ["B", 0.0352, 0.818, 0.3221], ["O", 0.0955, 0.5539, 0.8097], ["O", 0.849, 0.6148, 0.1776], ["Dy", 0.1259, 0.3939, 0.0333], ["O", 0.7155, 0.8116, 0.1236], ["O", 0.2859, 0.3392, 0.8796]]}, "run_times": ["r²SCAN and HSE06 on the channel's crystal in our DFT code (4 atoms): 11 s on 16 vCPUs (Intel Xeon).", "melt, quench and vibrations of the glass with PET-MAD, 6 runs (110 atoms): 1,950 to 2,442 s each on 4 vCPUs (AMD EPYC).", "r²SCAN relaxation of the glass in our DFT code, 6 runs (110 atoms): 220 to 548 s each on 16 vCPUs (Intel Xeon).", "levels of the glass in our DFT code, once with HSE06 and twice with dielectric-dependent PBE0, 6 runs (110 atoms): 208 to 405 s each on 16 vCPUs (AMD EPYC, Intel Xeon).", "melt and quench of the insulator on the channel with PET-MAD, 10 runs (292 atoms): 852 to 3,991 s each on 16 vCPUs (AMD EPYC, Intel Xeon).", "r²SCAN relaxation of the stack in our DFT code, 10 runs (382 atoms): 375 to 1,907 s each on 16 vCPUs (AMD EPYC, Intel Xeon)."]}